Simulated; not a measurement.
{"formula": "Ba6PdPt2Ag", "space_group": "R3", "property": "relaxed structure and formation energy", "method": {"name": "r²SCAN", "program": "our DFT code", "known_error": "On alloys and other crystals with few anions or none in our tests, it missed measured formation enthalpies by 0.05 eV per atom and volumes by 1.5% on average. Its competing phases and elements may have used any of our builds. Put on one zero, their energies agreed within 0.13 meV per atom in nine of ten, but about one magnetic run in fifty ended in another state."}, "notes": ["A learned potential took the relaxation's first steps, and DFT finished it. No distortion of lower symmetry was looked for, except any that an order of spins or orbitals brings, so the crystal may be unstable against one.", "The values with spin–orbit coupling rest on a further run, with no atom moved. All the others leave it out. In our tests on six compounds, our DFT code and VASP differed by 0.01 eV per atom on average in the coupling's effect on the formation energy.", "The hull is built from a list of measured and predicted phases of these elements, in the same method. Most of those were relaxed by a learned potential and then loosely by DFT, which in a few left the potential's cell as it was.", "In our tests the cohesive energies of 22 transition metals missed by 0.4 eV per atom on average, and a compound carries its elements' errors in proportion.", "The states at the Fermi level are averaged over about 0.1 eV.", "A label such as Ba1 counts that element's sites, in the structure's order.", "The formation energy is relative to bcc Ba, fcc Pd (ferromagnetic in r²SCAN, unlike the real metal; the moments lower that metal by about 10 meV per Pd atom), fcc Pt and fcc Ag.", "Our list of phases has no other structure of this formula, so none was compared."], "values": {"formation_energy_eV_per_atom": -0.543, "energy_above_hull_meV_per_atom": 62, "cohesive_energy_eV_per_atom": 3.6, "band_gap_eV": 0.0, "states_at_fermi_level_per_eV_per_atom": 0.65, "unenhanced_sommerfeld_coefficient_mJ_per_K2_per_mol_of_atoms": 1.53, "density_g_per_cm3": 5.77, "volume_Å3_per_atom": 41.12, "magnetic_order": "none", "formation_energy_with_spin_orbit_eV_per_atom": -0.511, "band_gap_with_spin_orbit_eV": 0.0, "states_at_fermi_level_with_spin_orbit_per_eV_per_atom": 0.63, "dimensions_of_bonding": 3, "is_polar": true, "nearest_neighbours_Å": {"Ba–Pt": 3.16, "Ba–Pd": 3.18, "Ba–Ag": 3.36}, "neighbours": {"Ba1": "2 Pt at 3.17 and 3.18 Å, 1 Pd at 3.20 Å and 1 Ag at 3.41 Å", "Ba2": "2 Pt at 3.16 and 3.19 Å, 1 Pd at 3.18 Å and 1 Ag at 3.36 Å", "Pd": "6 Ba (3 at 3.18 and 3 at 3.20 Å) [octahedron, angles 84 to 97°]", "Pt1": "6 Ba (3 at 3.16 and 3 at 3.18 Å) [octahedron]", "Pt2": "6 Ba (3 at 3.17 and 3 at 3.19 Å) [octahedron, angles 83 to 94°]", "Ag": "6 Ba (3 at 3.36 and 3 at 3.41 Å) [octahedron, angles 82 to 99°]"}, "lowest_mixture_of_other_formulas": [{"formula": "Ba2Pt", "space_group": "R-3m", "share_of_atoms": 0.6, "formation_energy_eV_per_atom": -0.723, "structure_is_from": "Alexandria"}, {"formula": "BaAg", "space_group": "Pnma", "share_of_atoms": 0.2, "formation_energy_eV_per_atom": -0.267, "structure_is_from": "the Materials Project"}, {"formula": "BaPd", "space_group": "P6_3/mmc", "share_of_atoms": 0.2, "formation_energy_eV_per_atom": -0.589, "structure_is_from": "the Materials Project"}], "energy_above_that_mixture_meV_per_atom": 62}, "structure": {"cell": {"a": 7.972, "c": 22.413}, "sites": [["Ba", "9b", 0.0025, 0.348, 0], ["Ba", "9b", 0.0116, 0.6352, 0.504], ["Pd", "3a", 0, 0, 0.928], ["Pt", "3a", 0, 0, 0.2513], ["Pt", "3a", 0, 0, 0.7463], ["Ag", "3a", 0, 0, 0.4322]], "relaxed_in": "r²SCAN", "before_relaxation": {"source": "a calculated one from the Alexandria database", "space_group": "R3", "cell": {"a": 8.054, "c": 22.546}, "sites": [["Ba", "9b", 0.0017, 0.3463, 0], ["Ba", "9b", 0.0104, 0.6364, 0.5038], ["Pd", "3a", 0, 0, 0.9274], ["Pt", "3a", 0, 0, 0.2516], ["Pt", "3a", 0, 0, 0.7467], ["Ag", "3a", 0, 0, 0.4308]]}}, "notes_on_the_results": {"notes": ["No lower state came from starting with parallel spins."]}, "run_times": {"relaxation_and_ground_state": ["The learned potential PET-MAD, first guess at the structure, which DFT may not use (10 atoms): 16 s on 4 vCPUs (AMD EPYC).", "Our DFT code, r²SCAN single point, 2 runs (10 atoms): 16 s (98 k-points, light settings) and 32 s (25 k-points, spin-polarised) on 4 vCPUs (AMD EPYC).", "Our DFT code, r²SCAN single point, 2 runs (10 atoms, 98 k-points, spin-polarised, light settings): 13 to 15 s each on 16 vCPUs (AMD EPYC).", "Our DFT code, r²SCAN relaxation, 2 runs (10 atoms, 4 steps): 12 s (100 k-points) and 25 s (245 k-points) on 16 vCPUs (AMD EPYC).", "Our DFT code, r²SCAN single point with band energies (10 atoms, 5×5×5 k-mesh, bands at 112 k-points): 24 s on 16 vCPUs (AMD EPYC).", "Our DFT code, r²SCAN single point with density of states (10 atoms, 4×4×4 k-mesh, 8×8×8 k-mesh for the density of states): 15 s on 16 vCPUs (AMD EPYC).", "Our DFT code, r²SCAN+SOC single point with density of states (10 atoms, 4×4×4 k-mesh, 8×8×8 k-mesh for the density of states): 60 s on 16 vCPUs (AMD EPYC).", "Together these used 48 vCPU-minutes."]}}